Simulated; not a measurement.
{"formula": "CaGeF6", "space_group": "Fm-3m", "property": "band gap", "method": {"name": "HSE06, without phonons or spin–orbit coupling, but for the values that name the coupling", "program": "dft"}, "caution": "The crystal's structure or ground state is in some doubt; see the notes after the results.", "values": {"band_gap_eV": 8.82, "gap_type": "direct", "valence_top_at": "Γ", "conduction_bottom_at": "Γ", "least_direct_gap_eV": 8.82, "band_gap_with_spin_orbit_eV": 8.81}, "structure": {"cell": {"a": 8.081}, "sites": [["Ca", "4a", 0, 0, 0], ["Ge", "4b", 0.5, 0.5, 0.5], ["F", "24e", 0.2776, 0, 0]], "relaxed_in": "r²SCAN", "starting_structure": "a calculated one from the Open Quantum Materials Database"}, "ground_state": {"method": "r²SCAN", "program": "dft", "energy_above_hull_meV_per_atom": 7, "band_gap_eV": 7.37, "magnetic_order": "none"}, "notes_on_the_results": {"notes": ["The gap with spin–orbit coupling is HSE06's, less the 0.01 eV that the coupling takes from the gap in r²SCAN on this structure.", "The remaining notes are on the crystal's structure and ground state.", "The crystal lies 7 meV per atom above another structure of this formula, one built by analogy with a form of CaSnF₆, in space group R-3."], "on_the_method": {"known_error": "In our tests on 19 halides to which it gave over 6 eV, HSE06 was 2 eV narrower than the measured gap on average."}}, "run_times": {"this_property": ["HSE06 single point (8 atoms, 4×4×4 k-mesh): 7 s on 16 vCPUs (AMD EPYC).", "r²SCAN+SOC single point with band energies (8 atoms, 4×4×4 k-mesh, with a search for the band edges over many further k-points): 6 s on 16 vCPUs (AMD EPYC).", "Together these used 3.5 vCPU-minutes.", "Of these, the runs added for a study of the band edges with spin–orbit coupling (methods run: r²SCAN+SOC) used 96 vCPU-seconds.", "A calculation may also rest on runs that weren't added for it."]}}